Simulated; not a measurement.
{"reaction": "Ti(CH2SiMe3)(NMe2)3 → Ti(NMe2)3 + CH2SiMe3", "what": "Loss of CH2SiMe3 from tris(dimethylamido)(trimethylsilylmethyl)titanium as a radical, in the gas", "ligands": {"CH2SiMe3": "trimethylsilylmethyl", "NMe2": "dimethylamido"}, "about": "Each species is calculated as one uncharged molecule in vacuum, in its lowest form found, whatever its form in a real solid, liquid or vapour. Molecules are chosen to fill series, and some have never been made.", "series": ["Loss of CH2SiMe3 from M(CH2SiMe3)(NMe2)3 as a radical, in the gas", "Loss of X from Ti(NMe2)3X as a radical, in the gas"], "method": {"program": "The DFT code, in Gaussian basis sets, with all electrons and scalar relativity (X2C).", "structures": "Shapes, conformers and spins were searched with the learned potential OrbMol-v2. The lowest few of each spin were then relaxed in PBE0-D3(BJ), which also gave the harmonic vibrations. That used x2c-TZVPPall on C and H, and the energies' basis on other atoms.", "energies": "Single points on those structures, each with a search for lower electronic states, in x2c-TZVPPall (quadruple zeta from K on) with added diffuse functions, and with no counterpoise correction. Open shells are unrestricted, and so is a singlet where that lowers it. Each species has the spin that is lowest in ωB97M-V, which is the main method. ωB97M(2) is a double hybrid. Its second-order term can fail badly for a partly filled d shell, above all in the first row.", "CCSD(T)": "On restricted Hartree–Fock orbitals, in x2c-TZVPPall, plus MP2's change on going to x2c-QZVPPall with added diffuse functions. Hf to Hg instead have cc-pwCVTZ-PP and cc-pwCVQZ-PP, with core potentials. The valence is correlated, with any shells just under it, and the rest is frozen. It isn't extrapolated to a complete basis.", "thermal_terms": "An ideal gas at 1 bar, of rigid rotors with PBE0-D3(BJ)'s unscaled harmonic vibrations. The entropy of modes under about 100 cm⁻¹ is damped by Grimme's formula. Only one conformer counts, so entropies and free energies of floppy molecules are rough. All the methods share these terms, and the spin–orbit shift.", "charges_and_bond_orders": "Intrinsic charges and spin populations come from the DFT code's own form of intrinsic atomic orbitals, and bond orders are Wiberg–Mayer indices in similar orbitals.", "spin_orbit_coupling": "Only degenerate radicals' first-order lowering is counted, from their PBE0 orbitals, or for a free atom from the DFT code's built-in PBE atom."}, "check_against_measurements": "On 30 measured transition metals' bond enthalpies (nearly all to F, Cl or methyl, and none of them to Zr or Hf), ωB97M-V is off by a mean of 18 kJ/mol (4.8%), and passes the marks that were set beforehand. Its changes between like molecules are 23% off, and 47 of the 49 clear ones have the right sign. The other methods' mean errors are PBE0-D3(BJ) 3.7%, r²SCAN-D4 6.2%, ωB97M(2) 5.3%, CCSD(T) 3.8% on 25. CCSD(T)'s leaves out 1 case with a free Cu atom or opposed spins, withheld by a rule made after this check showed that such values can be far off.", "check_of_the_search": "Of 139 random reactions that were searched again, with 2.5 times the effort and other random starts, 0 of 263 species and 2 of 32 saddles came out over 4 kJ/mol lower. The largest fall in a barrier was 41 kJ/mol (13%). The reaction enthalpies moved by a mean of 0.1 kJ/mol (0.04%). That leaves out 1 whose repeat hadn't ended.", "doubts": ["Some of these results are doubtful; see the notes after them."], "products_less_reactants": {"enthalpy_at_298_K_kJ_per_mol": {"ωB97M-V": 273.9, "PBE0-D3(BJ)": 273.2, "r²SCAN-D4": 275.2, "ωB97M(2)": 293.4, "CCSD(T)": 299.0}, "agreement": "The 5 values agree on its sign. They span 26 kJ/mol, or 9% of ωB97M-V's.", "its_parts_kJ_per_mol": {"ωB97M-V electronic energy": 282.6, "spin–orbit shift": 0.0, "PBE0-D3(BJ) zero-point energy": -11.1, "heating to 298 K": 2.4}, "PBE0-D3(BJ)_entropy_at_298_K_J_per_mol_K": 211, "ωB97M-V_Gibbs_energy_at_1_bar_kJ_per_mol": {"298 K": 211, "500 K": 167, "700 K": 124}, "D3(BJ)_dispersion's_part_of_PBE0's_value_kJ_per_mol": 33.4}, "the_broken_bond_in_PBE0-D3(BJ)": {"ligand": "CH2SiMe3", "distances_Å": {"Ti–C": 2.11}, "bond_order": 0.74, "relaxed_force_constant_N_per_m": 167, "ligand's_intrinsic_charge_e": -0.45, "ligand's_Bader_charge_e": -0.56, "electronic_energy_to_part_the_unrelaxed_fragments_kJ_per_mol": 350, "their_relaxation_afterwards_kJ_per_mol": {"the rest": -24, "the ligand": -44}}, "ceilings_on_the_rate": {"method": "A rough ceiling, as no path was searched: the equilibrium constant, times the rate at which the two products would rejoin if every collision of hard spheres 5 Å across did so, and at most kT/h. A barrier to rejoining, a change of spin or the need to line up makes the real rate lower, perhaps by powers of ten. It's the forward rate alone, in the high-pressure limit, so a small molecule at a reactor's pressure can be far slower, and a surface far faster. The rates aren't checked against measurements, and an error of 10 kJ/mol changes one 8-fold at 300 °C. The methods share their entropies, whose error can be tenfold too, and isn't in the spread.", "200 °C": {"log10_of_the_rate_per_s": {"ωB97M-V": -9.4, "PBE0-D3(BJ)": -9.3, "r²SCAN-D4": -9.5, "ωB97M(2)": -11.6, "CCSD(T)": -12.2}, "spread_across_methods_in_powers_of_ten": 2.9, "in_ωB97M-V": {"set_by": "the products' parting", "ΔH_kJ_per_mol": 273, "log10_of_the_prefactor_of_exp(−ΔH/RT)_per_s": 20.7}}, "300 °C": {"log10_of_the_rate_per_s": {"ωB97M-V": -4.1, "PBE0-D3(BJ)": -4.1, "r²SCAN-D4": -4.3, "ωB97M(2)": -5.9, "CCSD(T)": -6.4}, "spread_across_methods_in_powers_of_ten": 2.4, "in_ωB97M-V": {"set_by": "the products' parting", "ΔH_kJ_per_mol": 271, "log10_of_the_prefactor_of_exp(−ΔH/RT)_per_s": 20.6}}, "400 °C": {"log10_of_the_rate_per_s": {"ωB97M-V": -0.5, "PBE0-D3(BJ)": -0.4, "r²SCAN-D4": -0.6, "ωB97M(2)": -2.0, "CCSD(T)": -2.4}, "spread_across_methods_in_powers_of_ten": 2.0, "in_ωB97M-V": {"set_by": "the products' parting", "ΔH_kJ_per_mol": 270, "log10_of_the_prefactor_of_exp(−ΔH/RT)_per_s": 20.5}}}, "species": [{"species": "Ti(CH2SiMe3)(NMe2)3", "name": "tris(dimethylamido)(trimethylsilylmethyl)titanium", "formula": "C10H29N3SiTi", "spin": "singlet", "starts_relaxed": {"by the learned potential": 40, "by DFT, until clearly higher": 2}, "in_PBE0-D3(BJ)": {"bonds_to_the_centre": [{"ligand": "CH2SiMe3", "count": 1, "distances_Å": {"Ti–C": 2.11}, "bond_order": 0.74, "relaxed_force_constant_N_per_m": 167, "ligand's_intrinsic_charge_e": -0.45}, {"ligand": "NMe2", "count": 3, "distances_Å": {"Ti–N": 1.887}, "bond_order": 1.01, "relaxed_force_constant_N_per_m": 316, "ligand's_intrinsic_charge_e": -0.29}], "angles_degrees": {"C–Ti–N": [106, 108, 112], "N–Ti–N": [110, 111]}, "centre's_charge_e": {"intrinsic": 1.32, "Bader": 2.07}, "dipole_moment_D": 1.98, "highest_filled_level_eV": -6.22, "orbital_gap_eV": 5.67, "zero_point_energy_kJ_per_mol": 1002.1, "entropy_at_298_K_J_per_mol_K": 694, "strongest_harmonic_infrared_bands_[cm⁻¹,km/mol]": [[865, 162], [926, 242], [990, 387], [2974, 584], [3013, 246]], "atoms_Å": "Ti 0.000 0.000 0.000; C -0.295 -0.254 4.327; Si 1.106 0.453 3.293; C 2.696 0.255 4.281; C 0.836 2.301 3.058; C 1.218 -0.437 1.667; H -1.262 -0.151 3.834; H -0.356 0.248 5.296; H -0.130 -1.318 4.514; H 2.634 0.764 5.247; H 2.909 -0.800 4.471; H 3.548 0.671 3.737; H -0.092 2.521 2.528; H 0.804 2.814 4.023; H 1.654 2.737 2.479; H 2.226 -0.279 1.255; H 1.134 -1.516 1.857; C 0.624 -2.519 -1.121; N 0.615 -1.105 -1.400; C 1.169 -0.780 -2.684; H 0.186 -2.728 -0.140; H 0.042 -3.081 -1.866; H 1.644 -2.929 -1.117; H 0.604 -1.260 -3.496; H 2.213 -1.115 -2.774; H 1.141 0.297 -2.851; C 1.604 2.218 -0.692; N 0.240 1.814 -0.457; C -0.693 2.900 -0.561; H 2.287 1.367 -0.604; H 1.732 2.637 -1.701; H 1.934 2.979 0.028; H -1.712 2.549 -0.392; H -0.477 3.691 0.172; H -0.659 3.362 -1.557; C -2.480 0.423 1.347; N -1.818 -0.377 0.348; C -2.693 -1.346 -0.254; H -1.790 1.145 1.794; H -3.320 0.989 0.919; H -2.880 -0.193 2.164; H -3.555 -0.862 -0.734; H -3.090 -2.050 0.491; H -2.165 -1.918 -1.018"}}, {"species": "Ti(NMe2)3", "name": "tris(dimethylamido)titanium", "formula": "C6H18N3Ti", "spin": "doublet", "⟨S²⟩_in_ωB97M-V": 0.754, "starts_relaxed": {"by the learned potential": 32, "by DFT, until clearly higher": 1}, "in_PBE0-D3(BJ)": {"bonds_to_the_centre": [{"ligand": "NMe2", "count": 3, "distances_Å": {"Ti–N": 1.912}, "bond_order": 0.94, "relaxed_force_constant_N_per_m": 294, "ligand's_intrinsic_charge_e": -0.37}], "angles_degrees": {"N–Ti–N": [120]}, "centre's_charge_e": {"intrinsic": 1.12, "Bader": 1.73}, "centre's_intrinsic_spin_population": 1.11, "dipole_moment_D": 0.0, "highest_filled_level_eV": -4.65, "orbital_gap_eV": 4.0, "zero_point_energy_kJ_per_mol": 640.9, "entropy_at_298_K_J_per_mol_K": 517, "strongest_harmonic_infrared_bands_[cm⁻¹,km/mol]": [[599, 210], [991, 456], [1292, 172], [2966, 762], [3002, 274]], "atoms_Å": "Ti 0.000 0.000 0.000; C 2.470 1.646 0.042; N 1.031 1.610 0.056; C 0.455 2.928 0.118; H 2.889 0.636 0.031; H 2.859 2.181 -0.837; H 2.869 2.151 0.934; H 0.750 3.463 1.033; H -0.637 2.882 0.096; H 0.770 3.545 -0.736; C -2.789 -0.985 0.243; N -1.807 -0.005 0.630; C -2.342 0.972 1.542; H -2.372 -1.697 -0.473; H -3.659 -0.514 -0.237; H -3.162 -1.555 1.107; H -2.731 0.500 2.455; H -1.574 1.685 1.849; H -3.170 1.542 1.092; C 1.922 -1.640 -1.560; N 0.781 -1.607 -0.683; C 0.298 -2.927 -0.370; H 1.687 -2.147 -2.507; H 2.773 -2.170 -1.108; H 2.254 -0.629 -1.811; H -0.545 -2.882 0.324; H -0.036 -3.466 -1.269; H 1.077 -3.539 0.106"}}, {"species": "CH2SiMe3", "name": "trimethylsilylmethyl radical", "formula": "C4H11Si", "smiles": "[CH2][Si](C)(C)C", "spin": "doublet", "⟨S²⟩_in_ωB97M-V": 0.753}], "notes_on_the_results": {"doubts": ["ωB97M-V's reaction energy is 25 kJ/mol below CCSD(T)'s 308 (both electronic), so the main value is unsure."]}, "run_times": ["search over shapes, conformers and spins, with the learned potential OrbMol-v2, 3 runs (16 to 44 atoms): 24 to 811 s each on 4 vCPUs (AMD EPYC).", "PBE0-D3(BJ) relaxations and vibrations, in the DFT code, 2 runs (28 to 44 atoms): 239 to 757 s each on 16 vCPUs (AMD EPYC).", "single points in four functionals, with PBE0's charges and bond orders, in the DFT code, 2 runs (28 to 44 atoms): 211 to 391 s each on 16 vCPUs (AMD EPYC).", "PBE0-D3(BJ) relaxations and vibrations, in the DFT code (16 atoms): 125 s on 4 vCPUs (AMD EPYC).", "single points in four functionals, with PBE0's charges and bond orders, in the DFT code (16 atoms): 114 s on 4 vCPUs (AMD EPYC).", "CCSD(T) in a triple-zeta basis, and MP2 in a quadruple-zeta one, in the DFT code, 2 runs (28 to 44 atoms): 116 to 191 s each on one H200.", "CCSD(T) in a triple-zeta basis, and MP2 in a quadruple-zeta one, in the DFT code (16 atoms): 222 s on 16 vCPUs (AMD EPYC).", "PBE0-D3(BJ) single points of the two unrelaxed fragments, in the DFT code (28 atoms): 17 s on 16 vCPUs (AMD EPYC)."]}